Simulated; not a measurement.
{"formula": "Pd8Sb2S", "space_group": "C2/m", "property": "optical response and colour of a metal", "method": {"name": "r²SCAN", "program": "dft", "known_error": "In our tests on 21 metals, its reflectance near 633 nm missed the measured one by 4 percentage points in the median, but by 19 to 28 in copper, TiN and AuAl₂, and in an earlier test by 38 in VN."}, "notes": ["The spectrum is that of independent particles, without local fields or spin–orbit coupling. The free electrons' damping isn't calculated, but taken as 0.1 eV. The transitions between bands are smeared by 0.1 eV, and their lifetimes, which would smooth peaks and dips, are left out.", "A reflectance is a flat surface's at normal incidence, and the colour is that of its mirror reflection in daylight. They and ε are means over polarisations. The film is free-standing and has that mean ε, and the sunlight is AM1.5G. The sphere is far smaller than the wavelength, and a value for a range is a mean over photon energy.", "The lowest plasmon is taken as the first energy at which ε₁ rises through zero with an ε₂ under 2, or under 5 if that zero is sharp."], "caution": "The crystal's structure or ground state is in some doubt; see the notes after the results.", "structure": {"cell": {"a": 14.618, "b": 4.428, "c": 5.929, "beta": 110.95}, "sites": [["Pd", "4i", 0.1037, 0, 0.4087], ["Pd", "4i", 0.1517, 0, 0.9342], ["Pd", "4i", 0.3022, 0, 0.7404], ["Pd", "4i", 0.4851, 0, 0.2228], ["Sb", "4i", 0.3239, 0, 0.3176], ["S", "2a", 0, 0, 0]], "relaxed_in": "r²SCAN", "starting_structure": "a guess, made by putting other elements into a known structure and scaling its cell"}, "values": {"unscreened_plasma_energy_of_free_electrons_eV": 3.67, "least_unscreened_plasma_energy_over_polarisations_eV": 2.56, "polarisation_of_plasmon_and_onset": "in the direction in which the crystal conducts best", "lowest_plasmon_eV": null, "interband_onset_eV": null, "reflectance_percent": {"450 nm": 46, "550 nm": 48, "633 nm": 52, "650 nm": 53}, "permittivity_at_633_nm": {"ε1": -1.8, "ε2": 15}, "interband_ε2": {"0.5 eV": 67, "0.75 eV": 39, "1 eV": 34, "1.25 eV": 26, "1.5 eV": 23, "2 eV": 15, "3 eV": 11, "5 eV": 6.3}, "plasmonic_quality_−ε1/ε2_at_633_nm": 0.12, "colour_CIELAB": {"L*": 75, "a*": 1, "b*": 3, "C*": 4}, "sunlight_absorbed_by_an_opaque_piece_percent": 43, "daylight_through_a_10_nm_film_percent": 30, "width_of_hyperbolic_range_eV": 0.0, "absorption_of_a_small_sphere_in_water_um2_per_um3": {"400 to 700 nm": 19, "700 to 1350 nm": 5.9}, "mean_interband_ε2_from_800_to_2500_nm": 35}, "ground_state": {"method": "r²SCAN", "program": "dft", "energy_above_hull_meV_per_atom": 72, "magnetic_order": "none"}, "notes_on_the_results": {"notes": ["The free electrons' plasma energy is 3.67 eV (4.4 along b, 3.8 along c and 2.6 perpendicular to the bc plane). The plasmon is given for light polarised in the direction in which the crystal conducts best. That polarisation's ε₁ first rises through zero at 2.04 eV, but with an ε₂ of 13 that is too damped to count as a plasmon. That polarisation has no plasmon up to 24 eV.", "For light polarised in the direction in which the crystal conducts best, the ε₂ of the transitions between bands is already over 1 at 0.3 eV, the lowest energy that is looked at, so no onset is given.", "At 633 nm, depending on the polarisation, the reflectance runs from 48 to 55%, a contrast of 7 points.", "The absorption of a small sphere of it in water has no strong, clear peak between 0.5 and 5 eV, but rises to 65 μm² per μm³ by 5 eV. The sphere's plasmon needs ε₁ near −3.5 and a small ε₂.", "From 2.05 eV to 3.71 eV, ε₁ is negative for one polarisation and positive for another, and that is the widest of several such stretches. But to count as hyperbolic it has to be larger in size than ε₂ in both, and no such range is 0.05 eV wide. Within that stretch it comes nearest at 3.00 eV, where ε is −1.3 + 10i nearly perpendicular to the bc plane and 1.3 + 10i along b.", "The remaining notes are on the crystal's structure and ground state.", "The crystal's relaxation moved far from the starting structure."]}, "run_times": {"this_property": ["r²SCAN single point with independent-particle optics (11 atoms, 360 k-points, 180-point k-mesh for the optics, 186 bands, k·p interpolation between the k-points): 69 s on 16 vCPUs (AMD EPYC)."]}}